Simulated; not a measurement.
{"formula": "MgCdZn2Te4", "space_group": "I-42m", "property": "Pockels effect", "method": {"name": "r²SCAN perturbation theory for χ⁽²⁾, the Raman tensors and the Born charges, and r²SCAN+rVV10 finite displacements for the vibrations at Γ, in a clamped cell at 0 K and at low optical frequency", "program": "The DFT code, with our own scripts for combining those by Veithen, Gonze and Ghosez's formula", "known_error": "In our tests on ten bulk crystals with gaps over 1.5 eV in r²SCAN, a main entry was typically 16% from the measured one and 0.6 to 1.3 times it, but three or four times off against films of AlN and GaN, and other entries were rougher."}, "notes": ["r is in Voigt's notation, with x, y and z along a, b and c. Symmetry gives the entries that aren't listed, and all change sign in the inverted crystal.", "Each largest value is over all polarisations of the light and directions of the field. The field's sense, which isn't given, is the one that makes r positive, and its parts' signs follow that.", "A field E changes the refractive index n by −n³rE/2.", "The values leave out spin–orbit coupling.", "The remaining notes are on the crystal's structure and ground state.", "The gap in r²SCAN+rVV10 is typically 20 to 30% too narrow, by our tests.", "With spin–orbit coupling a gap in r²SCAN+rVV10 is usually too narrow, so it needn't be nearer the real one than the gap without."], "values": {"largest_r_pm_per_V": 4.15, "largest_n3r_pm_per_V": 75.3, "largest_n3r_over_the_permittivity_along_the_field_pm_per_V": 7.87, "of_the_largest_r": {"light_polarised": "at θ = 56° from z and φ = 45° from x", "field": "at θ = 52° from z and φ = 45° from x", "electrons_part_pm_per_V": 3.79, "ions_part_pm_per_V": 0.35, "clamped_permittivity_along_the_field": 9.57, "vibrations_that_give_most": [{"frequency_cm-1": 61, "part_pm_per_V": 0.16, "kinetic_energy": "53% on Te and 38% on Cd"}, {"frequency_cm-1": 70, "part_pm_per_V": 0.08, "kinetic_energy": "65% on Te and 20% on Zn"}, {"frequency_cm-1": 173, "part_pm_per_V": 0.07, "kinetic_energy": "81% on Zn and 19% on Te"}]}, "r_pm_per_V": {"r63": -3.71, "r41": -3.53}, "electrons_parts_pm_per_V": {"r63": -3.28, "r41": -3.29}, "ions_parts_pm_per_V": {"r63": -0.43, "r41": -0.23}, "refractive_indices_for_light_polarised": {"across c": 2.63, "along c": 2.624}}, "structure": {"cell": {"a": 6.249, "c": 12.684}, "sites": [["Mg", "2a", 0, 0, 0], ["Cd", "2b", 0, 0, 0.5], ["Zn", "4d", 0, 0.5, 0.25], ["Te", "8i", 0.2469, 0.2469, 0.134]], "relaxed_in": "r²SCAN+rVV10", "starting_structure": "a calculated one from the Alexandria database"}, "ground_state": {"method": "r²SCAN+rVV10", "program": "dft", "energy_above_hull_meV_per_atom": 17, "magnetic_order": "none"}, "notes_on_the_results": {"notes": ["The electrons' response keeps r²SCAN's own gap, which is about 1.9 eV on its k-mesh, though a mesh can miss the band edges. The cell is clamped, as above its acoustic resonances, so the part that a piezoelectric strain adds is left out.", "The product n³r is largest for about the same light and field as r.", "The ratio of n³r to the clamped permittivity along the field is largest for about the same light and field as r."]}, "run_times": {"this_property": ["r²SCAN DFPT Raman tensors and χ⁽²⁾ with their ground state (8 atoms, 4×4×4 k-mesh, 7×7×7 k-mesh for the density and further k-points of its own for the field's response): 8.3 min on 16 vCPUs (AMD EPYC).", "r²SCAN+rVV10 finite-difference Γ-point phonons with their ground state (8 atoms, 75 k-points): 40 s on 16 vCPUs (AMD EPYC).", "r²SCAN DFPT permittivity and Born charges with their ground state (8 atoms, 75 k-points, 6×6×6 k-mesh for the density and further k-points of its own for the field's response): 36 s on 16 vCPUs (AMD EPYC).", "Together these used 2.5 vCPU-hours."]}}